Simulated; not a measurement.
{"formula": "In2Al4O9", "space_group": "P-3c1", "property": "quasiparticle band gap", "method": {"name": "G₀W₀ from r²SCAN, without phonons or spin–orbit coupling, but for the values that name the coupling", "program": "dft", "known_error": "In our tests on 25 oxides such as SnO₂, CaO and LaAlO₃, G₀W₀ from r²SCAN missed 12 measured band gaps by 0.4 eV on average, either way, and lay 0.3 above 13 edges of absorption."}, "notes": ["For the gap with spin–orbit coupling, each band edge is moved as the coupling moves it in r²SCAN.", "Excitons absorb light below this gap: by some tens of meV in a covalent semiconductor, by up to several tenths of an eV in an oxide, and by 1 to 4 eV where molecular ions or separate groups, such as NO₂⁻ or VO₄³⁻, hold them.", "The DFT code gives the quasiparticle levels, and our own scripts extrapolate them in plane waves and k-points and interpolate them onto a denser mesh of k-points.", "Coordinates of k are in the reciprocal axes of the conventional cell."], "caution": "Some of these results are doubtful; see the notes after them.", "structure": {"cell": {"a": 5.012, "c": 13.557}, "sites": [["In", "4c", 0, 0, 0.1399], ["Al", "4d", "1/3", "2/3", 0.0159], ["Al", "4d", "1/3", "2/3", 0.3132], ["O", "6f", 0.3343, 0, 0.25], ["O", "12g", 0.0273, 0.3951, 0.9201]], "relaxed_in": "r²SCAN", "starting_structure": "a calculated one from the Alexandria database"}, "values": {"band_gap_eV": 6.1, "gap_type": "direct, or nearly so", "valence_top_at": "Γ", "conduction_bottom_at": "Γ", "least_direct_gap_eV": 6.1, "numerical_error_eV": 0.08, "quasiparticle_weight_at_valence_top": 0.8, "quasiparticle_weight_at_conduction_bottom": 0.85, "gap_between_the_same_states_in_r²SCAN_eV": 4.13, "gap_between_the_same_states_with_bare_exchange_eV": 13.6, "band_gap_with_spin_orbit_eV": 6.1, "least_direct_gap_with_spin_orbit_eV": 6.1}, "ground_state": {"method": "r²SCAN", "program": "dft", "energy_above_hull_meV_per_atom": 79, "band_gap_eV": 4.12, "magnetic_order": "none"}, "notes_on_the_results": {"notes": ["Other k-points, in another valley or along a flat band, lie so near an edge in energy that whether the gap is direct is too close to tell. Taken at face value, the valence band is 0.02 eV lower at a point near k = (0.12, 0.12, 0) than at Γ.", "On 32 k-points, with the screening and the empty bands cut off at 100 eV, G₀W₀'s gap is an unconverged 5.72 eV. Extrapolating the mesh, from 9 and 32 points, changes that by −0.01 eV. Extrapolating the basis, by runs with harder PAW files and cutoffs of up to 260 eV on a coarser mesh, and by a remainder that is fitted to higher cutoffs in small cells, changes it by +0.39 eV. The numerical error is about ±0.08 eV, mostly from the basis.", "Spin–orbit coupling changes r²SCAN's gap by under 0.02 eV."]}, "run_times": {"this_property": ["G₀W₀@r²SCAN quasiparticle energies with their ground state, 3 runs (30 atoms): from 17 s (4 k-points, 762 bands, 100 eV screening cutoff) to 44 s (4 k-points, 861 bands, 105 eV screening cutoff) on 4 vCPUs (AMD EPYC), summing to 92 s.", "G₀W₀@r²SCAN quasiparticle energies with their ground state, 2 runs (30 atoms): 18 s (32 k-points, 762 bands, 100 eV screening cutoff) and 39 s (4 k-points, 1,559 bands, 165 eV screening cutoff) on 16 vCPUs (AMD EPYC).", "G₀W₀@r²SCAN quasiparticle energies with their ground state (30 atoms, 4 k-points, 2,948 bands, 260 eV screening cutoff): 53 s on 60 vCPUs (AMD EPYC).", "r²SCAN single point with band energies, 2 runs (30 atoms, 36 k-points): 9 s (bands at 4 k-points) and 10 s (bands at 1 k-point) on 4 vCPUs.", "r²SCAN+SOC single point with band energies (30 atoms, 36 k-points, with a search for the band edges over many further k-points): 22 s on 16 vCPUs (Intel Xeon).", "Together these used 81 vCPU-minutes."]}}